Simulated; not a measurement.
{"series": "Loss of Me from MMe2F as a radical, in the gas", "what_changes": "the central atom, M", "about": "These values are gathered from the members' own records, and the series may have further members that aren't given here. A pair of members is compared in the methods that have both. The methods disagree on it if two put it in opposite orders, each by more than any stated margin, and it's otherwise too close to tell if one is within that margin. Signs are counted likewise. A percentage is null where the mean size is within the margin. Agreement between methods doesn't show that they're right.", "quantities": [{"quantity": "the reaction's enthalpy at 298 K, in kJ/mol", "methods_and_checks": ["Single points, in Gaussian bases, on PBE0-D3(BJ) structures, with shared vibrational and spin–orbit terms. CCSD(T) is in a triple-zeta basis, with MP2's correction to quadruple zeta. A member may never have been made. The check that follows covers only the members that are marked as within it. On 36 measured main-group bond enthalpies (nearly all to H, halogens or alkyls, and none of them to Ga or In), ωB97M-V is off by a mean of 10 kJ/mol (3.1%), and passes the marks that were set beforehand."], "members": [{"member": "BMe2F", "ωB97M-V": 450.1, "PBE0-D3(BJ)": 431.8, "r²SCAN-D4": 411.7, "ωB97M(2)": 447.2, "CCSD(T)": 438.8}, {"member": "AlMe2F", "ωB97M-V": 357.6, "PBE0-D3(BJ)": 334.9, "r²SCAN-D4": 322.5, "ωB97M(2)": 352.5, "CCSD(T)": 347.1}, {"member": "GaMe2F", "ωB97M-V": 314.6, "PBE0-D3(BJ)": 305.4, "r²SCAN-D4": 289.9, "ωB97M(2)": 318.9, "CCSD(T)": 318.5}, {"member": "InMe2F", "ωB97M-V": 265.6, "PBE0-D3(BJ)": 252.1, "r²SCAN-D4": 234.0, "ωB97M(2)": 265.5, "CCSD(T)": 260.6}], "agreement": {"margin": 4.0, "all methods": {"on_each_member's_sign": {"agree": 4, "disagree": 0}, "on_each_pair's_order": {"agree": 6, "disagree": 0}}, "PBE0-D3(BJ) against ωB97M-V": {"on_each_member's_sign": {"agree": 4, "disagree": 0}, "on_each_pair's_order": {"agree": 6, "disagree": 0}, "mean_difference": -15.9, "mean_absolute_difference_as_percent_of_the_mean_size": 4.6, "mean_absolute_difference_in_changes_between_members_as_percent_of_their_mean_size": 7.6}, "r²SCAN-D4 against ωB97M-V": {"on_each_member's_sign": {"agree": 4, "disagree": 0}, "on_each_pair's_order": {"agree": 6, "disagree": 0}, "mean_difference": -32.5, "mean_absolute_difference_as_percent_of_the_mean_size": 9.4, "mean_absolute_difference_in_changes_between_members_as_percent_of_their_mean_size": 7.5}, "ωB97M(2) against ωB97M-V": {"on_each_member's_sign": {"agree": 4, "disagree": 0}, "on_each_pair's_order": {"agree": 6, "disagree": 0}, "mean_difference": -0.95, "mean_absolute_difference_as_percent_of_the_mean_size": 0.9, "mean_absolute_difference_in_changes_between_members_as_percent_of_their_mean_size": 5.2}, "CCSD(T) against ωB97M-V": {"on_each_member's_sign": {"agree": 4, "disagree": 0}, "on_each_pair's_order": {"agree": 6, "disagree": 0}, "mean_difference": -5.73, "mean_absolute_difference_as_percent_of_the_mean_size": 2.2, "mean_absolute_difference_in_changes_between_members_as_percent_of_their_mean_size": 8.6}}}, {"quantity": "the length of the bond that breaks, in Å", "methods_and_checks": ["Relaxed in PBE0-D3(BJ), in the DFT code. On 33 measured gas-phase bond lengths, PBE0-D3(BJ) is off by a mean of 0.009 Å (0.5%), and passes the marks that were set beforehand."], "members": [{"member": "BMe2F", "PBE0-D3(BJ)": 1.562}, {"member": "AlMe2F", "PBE0-D3(BJ)": 1.942}, {"member": "GaMe2F", "PBE0-D3(BJ)": 1.941}, {"member": "InMe2F", "PBE0-D3(BJ)": 2.132}]}]}